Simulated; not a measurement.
{"series": "Responses to fields and strains: HfO2 with 2 Ca on cation sites and 2 anion vacancies, in a cell of 32 formula units, as a (111) film", "what_changes": "the strain", "about": "These values are gathered from the members' own records, and the series may have further members that aren't given here. A pair of members is compared in the methods that have both. The methods disagree on it if two put it in opposite orders, each by more than any stated margin, and it's otherwise too close to tell if one is within that margin. Signs are counted likewise. A percentage is null where the mean size is within the margin. Agreement between methods doesn't show that they're right.", "quantities": [{"quantity": "the polar phase's static permittivity normal to the film", "methods_and_checks": ["DFT, for one domain at 0 K, from structures that the learned potential PET-MAD proposed. Each functional has its own relaxations. Against measurements, the static permittivity of stress-free cells in r²SCAN+rVV10 had errors of −31 to +145% (8 values) in HfO2 and its alloys and −11 to +27% (6 values) in ZrO2 and its alloys."], "members": [{"member": "-2%", "r²SCAN+rVV10": 21.7, "r²SCAN": 22.7, "PBEsol": 23.2, "LDA": 21.8}, {"member": "0%", "r²SCAN+rVV10": 21.2, "r²SCAN": 21.8, "PBEsol": 22.5, "LDA": 21.4}, {"member": "2%", "r²SCAN+rVV10": 23.4, "r²SCAN": 23.6, "PBEsol": 24.9, "LDA": 25.5}], "agreement": {"margin": 0.2, "all methods": {"on_each_member's_sign": {"agree": 3, "disagree": 0}, "on_each_pair's_order": {"agree": 3, "disagree": 0}}, "r²SCAN against r²SCAN+rVV10": {"on_each_member's_sign": {"agree": 3, "disagree": 0}, "on_each_pair's_order": {"agree": 3, "disagree": 0}, "mean_difference": 0.6, "mean_absolute_difference_as_percent_of_the_mean_size": 2.7, "mean_absolute_difference_in_changes_between_members_as_percent_of_their_mean_size": 36.4}, "PBEsol against r²SCAN+rVV10": {"on_each_member's_sign": {"agree": 3, "disagree": 0}, "on_each_pair's_order": {"agree": 3, "disagree": 0}, "mean_difference": 1.43, "mean_absolute_difference_as_percent_of_the_mean_size": 6.5, "mean_absolute_difference_in_changes_between_members_as_percent_of_their_mean_size": 9.1}, "LDA against r²SCAN+rVV10": {"on_each_member's_sign": {"agree": 3, "disagree": 0}, "on_each_pair's_order": {"agree": 3, "disagree": 0}, "mean_difference": 0.8, "mean_absolute_difference_as_percent_of_the_mean_size": 3.6, "mean_absolute_difference_in_changes_between_members_as_percent_of_their_mean_size": 90.9}}}, {"quantity": "the polar phase's e33, in C/m²", "methods_and_checks": ["DFT, for one domain at 0 K, from structures that the learned potential PET-MAD proposed. Each functional has its own relaxations. Signs are for an axis along the polarisation, as counted from the fluorite structure. This quantity wasn't checked against measurements in HfO2 or ZrO2."], "members": [{"member": "-2%", "r²SCAN+rVV10": -1.61, "r²SCAN": -1.39, "PBEsol": -1.5, "LDA": -1.73}, {"member": "0%", "r²SCAN+rVV10": -1.15, "r²SCAN": -1.02, "PBEsol": -1.07, "LDA": -1.2}, {"member": "2%", "r²SCAN+rVV10": -1.05, "r²SCAN": -1.13, "PBEsol": -1.0, "LDA": -0.88}], "agreement": {"margin": 0.015, "all methods": {"on_each_member's_sign": {"agree": 3, "disagree": 0}, "on_each_pair's_order": {"agree": 2, "disagree": 1}}, "r²SCAN against r²SCAN+rVV10": {"on_each_member's_sign": {"agree": 3, "disagree": 0}, "on_each_pair's_order": {"agree": 2, "disagree": 1}, "mean_difference": 0.09, "mean_absolute_difference_as_percent_of_the_mean_size": 11.3, "mean_absolute_difference_in_changes_between_members_as_percent_of_their_mean_size": 53.6}, "PBEsol against r²SCAN+rVV10": {"on_each_member's_sign": {"agree": 3, "disagree": 0}, "on_each_pair's_order": {"agree": 3, "disagree": 0}, "mean_difference": 0.08, "mean_absolute_difference_as_percent_of_the_mean_size": 6.3, "mean_absolute_difference_in_changes_between_members_as_percent_of_their_mean_size": 10.7}, "LDA against r²SCAN+rVV10": {"on_each_member's_sign": {"agree": 3, "disagree": 0}, "on_each_pair's_order": {"agree": 3, "disagree": 0}, "mean_difference": 0.0, "mean_absolute_difference_as_percent_of_the_mean_size": 8.9, "mean_absolute_difference_in_changes_between_members_as_percent_of_their_mean_size": 51.8}}}, {"quantity": "the polar phase's d33 with its plane clamped, in pm/V", "methods_and_checks": ["DFT, for one domain at 0 K, from structures that the learned potential PET-MAD proposed. Each functional has its own relaxations. Signs are for an axis along the polarisation, as counted from the fluorite structure. This quantity wasn't checked against measurements in HfO2 or ZrO2."], "members": [{"member": "-2%", "r²SCAN+rVV10": -3.7, "r²SCAN": -4.31, "PBEsol": -3.84, "LDA": -3.17}, {"member": "0%", "r²SCAN+rVV10": -1.78, "r²SCAN": -2.01, "PBEsol": -1.7, "LDA": -1.28}, {"member": "2%", "r²SCAN+rVV10": 2.31, "r²SCAN": 1.36, "PBEsol": 2.71, "LDA": 6.01}], "agreement": {"margin": 0.05, "all methods": {"on_each_member's_sign": {"agree": 3, "disagree": 0}, "on_each_pair's_order": {"agree": 3, "disagree": 0}}, "r²SCAN against r²SCAN+rVV10": {"on_each_member's_sign": {"agree": 3, "disagree": 0}, "on_each_pair's_order": {"agree": 3, "disagree": 0}, "mean_difference": -0.597, "mean_absolute_difference_as_percent_of_the_mean_size": 23.0, "mean_absolute_difference_in_changes_between_members_as_percent_of_their_mean_size": 12.0}, "PBEsol against r²SCAN+rVV10": {"on_each_member's_sign": {"agree": 3, "disagree": 0}, "on_each_pair's_order": {"agree": 3, "disagree": 0}, "mean_difference": 0.113, "mean_absolute_difference_as_percent_of_the_mean_size": 8.0, "mean_absolute_difference_in_changes_between_members_as_percent_of_their_mean_size": 9.0}, "LDA against r²SCAN+rVV10": {"on_each_member's_sign": {"agree": 3, "disagree": 0}, "on_each_pair's_order": {"agree": 3, "disagree": 0}, "mean_difference": 1.58, "mean_absolute_difference_as_percent_of_the_mean_size": 60.7, "mean_absolute_difference_in_changes_between_members_as_percent_of_their_mean_size": 53.2}}}, {"quantity": "the tetragonal phase's static permittivity normal to the film, with its fourfold axis at about 55° to the film's normal", "methods_and_checks": ["DFT, for one domain at 0 K, from structures that the learned potential PET-MAD proposed. Each functional has its own relaxations. Against measurements, the static permittivity of stress-free cells in r²SCAN+rVV10 had errors of −31 to +145% (8 values) in HfO2 and its alloys and −11 to +27% (6 values) in ZrO2 and its alloys."], "members": [{"member": "-2%", "note": "In every method the tetragonal cell has distorted with the cell's own period, and only 22 to 27% of the Hf and Zr that could have eight bonds keep them. That can halve its permittivity.", "r²SCAN+rVV10": 24.1, "r²SCAN": 25.5, "PBEsol": 25.7, "LDA": 24.2}, {"member": "0%", "note": "In every method the tetragonal cell has distorted with the cell's own period, and only 27 to 40% of the Hf and Zr that could have eight bonds keep them. That can halve its permittivity.", "r²SCAN+rVV10": 27.4, "r²SCAN": 27.2, "PBEsol": 29.0, "LDA": 32.0}, {"member": "2%", "note": "In every method the tetragonal cell has distorted with the cell's own period, and only 18 to 27% of the Hf and Zr that could have eight bonds keep them. That can halve its permittivity.", "r²SCAN+rVV10": 22.7, "r²SCAN": 23.2, "PBEsol": 24.3, "LDA": 23.3}], "agreement": {"margin": 0.3, "all methods": {"on_each_member's_sign": {"agree": 3, "disagree": 0}, "on_each_pair's_order": {"agree": 3, "disagree": 0}}, "r²SCAN against r²SCAN+rVV10": {"on_each_member's_sign": {"agree": 3, "disagree": 0}, "on_each_pair's_order": {"agree": 3, "disagree": 0}, "mean_difference": 0.567, "mean_absolute_difference_as_percent_of_the_mean_size": 2.8, "mean_absolute_difference_in_changes_between_members_as_percent_of_their_mean_size": 34.0}, "PBEsol against r²SCAN+rVV10": {"on_each_member's_sign": {"agree": 3, "disagree": 0}, "on_each_pair's_order": {"agree": 3, "disagree": 0}, "mean_difference": 1.6, "mean_absolute_difference_as_percent_of_the_mean_size": 6.5, "mean_absolute_difference_in_changes_between_members_as_percent_of_their_mean_size": 0.0}, "LDA against r²SCAN+rVV10": {"on_each_member's_sign": {"agree": 3, "disagree": 0}, "on_each_pair's_order": {"agree": 3, "disagree": 0}, "mean_difference": 1.77, "mean_absolute_difference_as_percent_of_the_mean_size": 7.1, "mean_absolute_difference_in_changes_between_members_as_percent_of_their_mean_size": 95.7}}}]}